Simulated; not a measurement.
{"formula": "CsKCl2", "space_group": "R-3m", "property": "spin–orbit splittings at the band edges", "method": {"name": "r²SCAN with spin–orbit coupling", "program": "dft", "known_error": "In our tests on 11 semiconductors with no atom heavier than tellurium, r²SCAN's split-off energies were typically 5% under the measured ones (in Carrier and Wei, arXiv:cond-mat/0403409), while its gaps are usually too narrow, and its spin splittings have had only one test against measurement (Sakano et al., arXiv:1205.3005)."}, "notes": ["The bands, and so the gap, were made self-consistent with spin–orbit coupling, with no atom moved.", "The crystal has an inversion, which with time reversal keeps every level twofold, so no band's spins are split.", "The remaining notes are on the crystal's structure and ground state.", "The gap of a halide in r²SCAN+rVV10 is typically 25 to 35% too narrow, by our tests."], "structure": {"cell": {"a": 4.603, "c": 23.19}, "sites": [["Cs", "3a", 0, 0, 0], ["K", "3b", 0, 0, 0.5], ["Cl", "6c", 0, 0, 0.2402]], "relaxed_in": "r²SCAN+rVV10", "starting_structure": "a calculated one from the Alexandria database"}, "values": {"r²SCAN_gap_without_the_coupling_eV": 5.64, "r²SCAN_gap_with_the_coupling_eV": 5.6, "valence_top_at": "Γ", "conduction_bottom_at": "Γ", "valence_split_off_energy_eV": 0.14, "valence_spin_splitting_meV": 0, "valence_spin_splitting_coefficient_α_eV_Å": 0, "conduction_spin_splitting_meV": 0, "conduction_spin_splitting_coefficient_α_eV_Å": 0}, "ground_state": {"method": "r²SCAN+rVV10", "program": "dft", "energy_above_hull_meV_per_atom": 31, "magnetic_order": "none"}, "notes_on_the_results": {"notes": ["Without the coupling, the valence edge at Γ has three levels within 39 meV. With it, the second pair of levels there lies 34 meV lower than the first, and the third 164 meV lower. That fits one threefold level which the crystal field has split, with a split-off energy of 144 meV, though the levels' orbitals weren't examined.", "Without the coupling, the conduction edge isn't a threefold level that lies clear of the other bands, so it gets no split-off energy."]}, "run_times": {"this_property": ["r²SCAN single point, 2 runs (4 atoms): 4 s (64 k-points) and 6 s (256 k-points) on 4 vCPUs (Intel Xeon).", "r²SCAN single point with band energies, 2 runs (4 atoms, 64 k-points): 4 s (bands at 3 k-points) and 6 s (bands at 48 k-points) on 4 vCPUs (Intel Xeon).", "r²SCAN+SOC single point with band energies (4 atoms, 64 k-points, with a search for the band edges over many further k-points): 5 s on 16 vCPUs (AMD EPYC).", "Together these used 2.7 vCPU-minutes."]}}